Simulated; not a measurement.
{"formula": "DyRh2Zn20", "space_group": "Fd-3m", "property": "electric field gradients and quadrupole couplings", "method": {"name": "r²SCAN", "program": "our DFT code", "known_error": "In our tests on 74 crystals, 83 quadrupole couplings of various elements lay typically 10% from the measured ones, and within 25% four times in five, though small ones can be far off."}, "notes": ["The gradients are for atoms at rest. Vzz is the tensor's principal value of largest size. A coupling is the size of eQVzz/h, for the isotope's tabulated quadrupole moment Q (Stone, IAEA, INDC(NDS)-0833, 2021). A site's number counts its element's sites in the structure's order.", "In our tests on five metals of lanthanides with 4f in the core, each relaxed in both codes, our DFT code's and VASP's gradients at atoms other than the lanthanide and Pt differed by up to a quarter, and small ones and their asymmetries by more.", "Any hyperfine field from the 4f moments of Dy is left out.", "The remaining notes are on the crystal's structure and ground state.", "Dy is calculated as trivalent, with its 4f electrons held in the core, so their moment and levels are left out. Its PAW file is pslibrary's, regenerated with an added f projector that was set by agreement with VASP."], "caution": "Some of these results are doubtful; see the notes after them.", "values": {"sites": {"Dy": {"Vzz_1e21_V_per_m2": 0.0}, "Rh": {"Vzz_1e21_V_per_m2": -5.66, "asymmetry": 0.0}, "Zn1": {"Vzz_1e21_V_per_m2": -3.39, "asymmetry": 0.0, "Vzz_axis": "along ⟨111⟩ (towards a neighbouring Dy)", "isotope": "67Zn", "quadrupole_coupling_size_MHz": 10.0, "highest_NQR_line_MHz": 3.0}, "Zn2": {"Vzz_1e21_V_per_m2": -11.1, "asymmetry": 0.16, "Vzz_axis": "along ⟨110⟩ (towards a neighbouring Rh)", "isotope": "67Zn", "quadrupole_coupling_size_MHz": 32.7, "highest_NQR_line_MHz": 9.76}, "Zn3": {"Vzz_1e21_V_per_m2": 4.99, "asymmetry": 0.9, "Vzz_axis": "along ⟨110⟩", "isotope": "67Zn", "quadrupole_coupling_size_MHz": 14.7, "highest_NQR_line_MHz": 3.96}}}, "structure": {"origin_choice": 2, "cell": {"a": 14.018}, "sites": [["Dy", "8a", 0.125, 0.125, 0.125], ["Rh", "16d", 0.5, 0.5, 0.5], ["Zn", "16c", 0, 0, 0], ["Zn", "48f", 0.4869, 0.125, 0.125], ["Zn", "96g", 0.0598, 0.0598, 0.3236]], "relaxed_in": "r²SCAN", "starting_structure": "a calculated one from the Materials Project"}, "ground_state": {"method": "r²SCAN", "program": "our DFT code", "energy_above_hull_meV_per_atom": 1, "magnetic_order_without_4f_moments": "none"}, "notes_on_the_results": {"notes": ["At Rh, a coarser mesh of k-points may change the gradient by up to a quarter, or by 0.04 × 10²¹ V/m² where it is small.", "Where the asymmetry is near 1, Vzz's sign and axis say little."]}, "run_times": {"this_property": ["Our DFT code, r²SCAN single point with electric field gradients, 2 runs (46 atoms): 33 s (5×5×5 k-mesh) and 59 s (6×6×6 k-mesh) on 16 vCPUs (Intel Xeon)."]}}